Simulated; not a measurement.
{"series": "recombinative desorption, as the site changes (reaction: Cl* + H* → HCl(g); crystal: Si; face: (001)-2×1; cover of the other sites: none; a guest atom: with one C atom in the nearest like top site that isn't bonded to the site)", "what_changes": "the site", "about": "These values are gathered from the members' own records, and the series may have further members that aren't given here. A pair of members is compared in the methods that have both. The methods disagree on it if two put it in opposite orders, each by more than any stated margin, and it's otherwise too close to tell if one is within that margin. Signs are counted likewise. A percentage is null where the mean size is within the margin. Agreement between methods doesn't show that they're right.", "quantities": [{"quantity": "the reaction energy, in eV", "methods_and_checks": ["Plane-wave PAW DFT on slabs in the DFT code, with no zero-point terms. A learned potential proposed the structures, r²SCAN+rVV10 converged them, and any other method is a single point on those. This sort of step missed our check against measurements. Against 6 measured barriers to the desorption of H₂ from Si, Ge and diamond, and of HCl and HBr from Ge, with zero-point terms added and the lowest of our mechanisms for each, r²SCAN+rVV10 was off by 0.33 eV on average (15% of their mean size), and too high in 4. On the same structures the error was 0.34 eV (15%) in HSE06-D3(BJ), 0.43 eV (19%) in rev-vdW-DF2, 0.49 eV (21%) in RPBE. Of 8 differences over 0.3 eV between those cases, r²SCAN+rVV10 had the right sign in 8, and was off by 0.63 eV (39%) on average. Most of the references rest on desorption peaks with an assumed prefactor, and are uncertain by about 15%. The largest misses, on diamond, are each for one mechanism. RPBE has no dispersion term, so can put a state that dispersion binds, as it does a large adsorbed molecule, far too high. The methods' agreement is therefore also counted without it."], "members": [{"member": "at neighbouring atoms of two dimers in one row (Si–Cl and Si–H)", "note": "Its own record lists a doubt.", "r²SCAN+rVV10": 2.83, "HSE06-D3(BJ)": 2.7, "rev-vdW-DF2": 2.38, "RPBE": 2.08}, {"member": "at the two atoms of one dimer (Si–Cl and Si–H)", "r²SCAN+rVV10": 2.94, "HSE06-D3(BJ)": 2.86, "rev-vdW-DF2": 2.68, "RPBE": 2.37}], "agreement": {"margin": 0.03, "all methods but RPBE": {"on_each_member's_sign": {"agree": 2, "disagree": 0}, "on_each_pair's_order": {"agree": 1, "disagree": 0}}, "all methods": {"on_each_member's_sign": {"agree": 2, "disagree": 0}, "on_each_pair's_order": {"agree": 1, "disagree": 0}}, "HSE06-D3(BJ) against r²SCAN+rVV10": {"on_each_member's_sign": {"agree": 2, "disagree": 0}, "on_each_pair's_order": {"agree": 1, "disagree": 0}, "mean_difference": -0.105, "mean_absolute_difference_as_percent_of_the_mean_size": 3.6, "mean_absolute_difference_in_changes_between_members_as_percent_of_their_mean_size": 45.5}, "rev-vdW-DF2 against r²SCAN+rVV10": {"on_each_member's_sign": {"agree": 2, "disagree": 0}, "on_each_pair's_order": {"agree": 1, "disagree": 0}, "mean_difference": -0.355, "mean_absolute_difference_as_percent_of_the_mean_size": 12.3, "mean_absolute_difference_in_changes_between_members_as_percent_of_their_mean_size": 172.7}, "RPBE against r²SCAN+rVV10": {"on_each_member's_sign": {"agree": 2, "disagree": 0}, "on_each_pair's_order": {"agree": 1, "disagree": 0}, "mean_difference": -0.66, "mean_absolute_difference_as_percent_of_the_mean_size": 22.9, "mean_absolute_difference_in_changes_between_members_as_percent_of_their_mean_size": 163.6}}}]}